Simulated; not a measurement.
{"formula": "LaRh5Sb2", "space_group": "Immm", "property": "plasma frequency and Fermi velocity", "method": {"name": "r²SCAN", "program": "The DFT code and BoltzTraP2 26.3.1", "known_error": "In our tests on 28 metals, its plasma frequencies missed the measured ones by 13% in the median and were mostly too high, most of all in the magnets Fe and FeSn, at 1.7 and 2.6 times the measured."}, "notes": ["BoltzTraP2 interpolated the bands from 244 irreducible k-points. The sums over the Fermi surface are at 300 K, without spin–orbit coupling. The plasma frequency is Drude's, unscreened. All electrons are taken to have one mean free path λ, which isn't calculated. Correlations that make electrons heavier are left out."], "values": {"plasma_frequency_eV": 3.52, "rms_fermi_velocity_1e5_m_per_s": 3.62, "resistivity_times_mean_free_path_1e-16_ohm_m2": 15.8, "lowest_plasma_frequency_eV": 3.14, "highest_plasma_frequency_eV": 4.1, "resistivity_times_mean_free_path_along_best_axis_1e-16_ohm_m2": 12.4, "resistivity_times_mean_free_path_along_worst_axis_1e-16_ohm_m2": 18.5}, "structure": {"cell": {"a": 4.001, "b": 7.166, "c": 10.412}, "sites": [["La", "2a", 0, 0, 0], ["Rh", "2d", 0.5, 0, 0.5], ["Rh", "8l", 0, 0.1933, 0.365], ["Sb", "4j", 0.5, 0, 0.2569]], "relaxed_in": "r²SCAN", "starting_structure": "a calculated one from the Alexandria database"}, "ground_state": {"method": "r²SCAN", "program": "dft", "energy_above_hull_meV_per_atom": 73, "magnetic_order": "none"}, "notes_on_the_results": {"notes": ["The plasma frequency is 4.10 eV along a, 3.24 along b and 3.14 along c, with a root mean square of 3.52. On their own k-mesh, these sums have 0.68 states per eV and atom at the Fermi level.", "The resistivity times λ is 12.4 × 10⁻¹⁶ Ω m² along a, 18.1 along b and 18.5 along c, with a harmonic mean of 15.8."]}, "run_times": {"this_property": ["r²SCAN single point with band energies (8 atoms, 288 k-points, bands at 98 k-points): 21 s on 4 vCPUs (AMD EPYC).", "r²SCAN single point with band energies, 2 runs (8 atoms, 288 k-points): 12 s (bands at 244 k-points) and 13 s (bands at 320 k-points) on 16 vCPUs (AMD EPYC).", "BoltzTraP2, band interpolation and Boltzmann transport, 2 runs (8 atoms, 6 bands): 4 s (98 irreducible k-points) and 4 s (244 irreducible k-points) on 4 vCPUs (Intel Xeon).", "Together these used 8.6 vCPU-minutes."]}}